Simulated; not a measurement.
{"property": "how strain changes a hop's barrier", "host": "bixbyite In2O3", "formula": "In2O3", "defect": "Hf on a site of In paired with a vacancy of In", "symbol": "Hf_In–v_In", "method": "Plane-wave PAW DFT, in a supercell of 160 sites with one k-point away from Γ, Gaussian smearing of 0.01 eV and no symmetry, at 0 K and without vibrations, dispersion or spin–orbit coupling. The starts are the lowest form and the highest saddle of the lowest path for long-range travel that a search with elastic bands had found in r²SCAN, without strain and with an older build. That path keeps the vacancy within 5.0 Å of the guest. r²SCAN relaxed the atoms to 0.005 eV/Å without strain, and to 0.01 at each strain of the series. The saddle, to twice those forces, came from a minimum-mode search that tested its curvature and order once but not its ends, and was mostly followed by relaxations across that mode and our own Newton steps along it. HSE06 and PBEsol each moved the atoms again, without strain. Each method has its own lattice and elastic constants, and its cutoff's middle is 570 eV in r²SCAN, 510 eV in HSE06 and 510 eV in PBEsol. Each relaxed cell was searched for lower electronic states. A strained one starts from the unstrained structure and magnetic order, so another form may come lower under strain. Dipoles come from the stress less the perfect supercell's, averaged over the defect's own symmetry. Charged formation energies have Kumagai and Oba's correction, with r²SCAN's static permittivity and its slope in the strain. Their dipoles take the band edge's own slope, in place of the program's estimated offset. A barrier is a plain difference of energies.", "known_error": "This kind missed its check against measurements. The main methods missed five measured migration volumes, all small, by 93% of their mean size on average. Only one was in a host with a gap, germanium, where r²SCAN has the right sign but over twice the size. No saddle's anisotropy was checked. A migration volume can depend on the supercell's size, mostly in oxides and Ge. In r²SCAN a larger supercell changed 13 of 77 migration volumes by over 10% and 0.5 Å³, with a median of 19% among those. Ten of them were among the 32 in oxides, and two among the five in Ge.", "definitions": "Strain and stress are positive in tension. The conventional cell's a lies along x and its b in the plane of x and y, and tensors are listed as xx, yy, zz, yz, xz and xy. The elastic dipole is minus the formation energy's slope in the strain, with the atoms' chemical potentials fixed. The relaxation volume is that energy's slope in the pressure, where 1 Å³ is 6.24 meV/GPa. It's the crystal's change of volume at a fixed number of sites. An atom's listed neighbours are only its nearest, and may leave out bonds that are over about a tenth longer. So these volumes and the series leave out the new site that a vacancy's atom may take elsewhere, which its formation volume and enthalpy would include. A charged defect's values depend on where its electrons go, and have the Fermi level tied to the valence band's top unless they name the conduction band. Where a strain splits either edge, dipoles and slopes take its mean. The barrier is the saddle's energy over the lowest form's, which needn't lie beside it, and leaves out the defect's formation. The migration dipole is the saddle's less the mean over the lowest form's orientations, and a positive migration volume means that pressure raises the barrier. Under biaxial strain the crystal is a film on the named plane with a free face, and under uniaxial stress a bar along the named direction with free sides, both by linear elasticity. Slopes are for the printed orientation under each equivalent plane or direction. The series takes at each sign the one that lowers the energy most, as if the defect could turn, and does so for the form and the saddle separately, so it gives the easiest copy of this hop, which needn't be enough for long-range travel. The barrier's slopes hold only while a strain splits the lowest form's orientations by less than kT.", "notes": ["This charge needn't be the stable one at a given Fermi level.", "The series changes the barrier by more than the margin at which the search met another saddle on this path and another form. No such rival was strained, so at the larger strains this needn't be the barrier to travel."], "host_crystal": {"space_group": "Ia-3", "a_b_c_Å": {"r²SCAN": [10.157, 10.157, 10.157], "HSE06": [10.139, 10.139, 10.139], "PBEsol": [10.161, 10.161, 10.161]}, "volume_per_atom_Å3": {"r²SCAN": 13.1, "HSE06": 13.03, "PBEsol": 13.11}, "bulk_modulus_GPa": {"r²SCAN": 169, "HSE06": 171, "PBEsol": 159}, "elastic_constants_in_r²SCAN_GPa": {"C11": 254, "C12": 127, "C44": 65}, "band_gap_eV": {"r²SCAN": 1.67, "HSE06": 2.64, "PBEsol": 1.04}, "gap_under_pressure_meV_per_GPa": {"r²SCAN": 33.7, "HSE06": 37.1, "PBEsol": 33.1}}, "lowest_form": {"charge": -2, "net_spin_μB": 0, "structure_in_r²SCAN": {"point_group_within_0.1_Å": "1", "in_words": "One Hf has 6 O at 1.97 to 2.24 Å, and lies on a site of In, which in the perfect crystal has 6 neighbours at a mean 2.19 Å. A site of In, which in the perfect crystal has 6 neighbours at a mean 2.18 Å, is empty, with 6 O at 2.42 to 2.52 Å from its middle. The host's other largest moves are O by 0.36 Å and O by 0.36 Å.", "nearest_atoms_Å": ["Hf 1.24 0.02 -1.09", "O -0.03 -1.41 -0.59", "O 0.28 1.56 -0.15", "O 0.24 0.84 -2.70", "O 2.41 -0.91 -2.62", "O 2.89 1.26 -0.38", "O 2.52 -1.39 0.11", "O 0.35 -1.15 2.52", "O -2.83 1.13 -0.37", "O -2.71 -1.61 2.23", "O -2.39 1.45 2.68"]}, "Bader_charges_and_volumes_in_r²SCAN": "Hf +2.68 e and 10.6 Å³; the perfect host's In +1.96 e and 12.3 Å³; the perfect host's O -1.30 e and 13.6 Å³", "elastic_dipole_eV": {"r²SCAN": [4.7, 2.9, 4.5, 2.1, 1.7, 1.6], "HSE06": [6.2, 4.5, 6.0, 1.9, 1.5, 1.5], "PBEsol": [3.9, 1.8, 3.6, 1.7, 1.4, 1.2]}, "relaxation_volume_Å3": {"r²SCAN": 3.8, "HSE06": 5.2, "PBEsol": 3.1}, "relaxation_volume_with_the_Fermi_level_at_the_conduction_band_Å3": {"r²SCAN": -7.0, "HSE06": -6.7, "PBEsol": -7.5}}, "saddle": {"charge": -2, "net_spin_μB": 0, "structure_in_r²SCAN": {"point_group_within_0.1_Å": "1", "in_words": "One Hf lies between the sites, with 4 O at 1.93 to 2.09 Å. A site of In, which in the perfect crystal has 6 neighbours at a mean 2.19 Å, is empty, with 6 O at 2.14 to 2.55 Å from its middle. A site of In, which in the perfect crystal has 6 neighbours at a mean 2.19 Å, is empty, with 4 O at 2.09 to 2.22 Å and 2 O at 2.40 to 2.45 Å from its middle. The host's other largest moves are O by 0.57 Å, O by 0.35 Å, O by 0.33 Å and In by 0.33 Å.", "nearest_atoms_Å": ["Hf 0.35 0.14 -0.41", "O -1.35 -0.52 0.20", "O 1.26 0.02 -2.21", "O 1.24 1.99 -0.14", "O 1.09 -1.80 -0.14", "O -1.48 -0.04 -2.58", "O -1.52 2.34 0.26", "O 1.61 0.09 2.41", "O -1.21 2.91 -2.68", "O 1.32 -2.90 2.94", "O -1.74 -2.80 2.56", "O -1.39 0.32 3.00", "In 2.78 -1.48 -1.40"]}, "Bader_charges_and_volumes_in_r²SCAN": "Hf +2.64 e and 12.1 Å³", "elastic_dipole_eV": {"r²SCAN": [7.6, -5.8, 3.6, 4.8, -2.5, 2.6], "HSE06": [10.4, -3.2, 6.8, 4.7, -2.0, 1.8], "PBEsol": [6.0, -6.4, 1.9, 4.4, -2.2, 2.4]}, "relaxation_volume_Å3": {"r²SCAN": 1.7, "HSE06": 4.4, "PBEsol": 0.5}, "relaxation_volume_with_the_Fermi_level_at_the_conduction_band_Å3": {"r²SCAN": -9.1, "HSE06": -7.5, "PBEsol": -10.1}}, "hop": {"largest_moves_between_its_ends": "Hf by (-1.1, 1.3, -1.3) Å", "barrier_eV": {"r²SCAN": 2.97, "HSE06": 3.04, "PBEsol": 2.82}, "migration_dipole_eV": {"r²SCAN": [3.6, -9.8, -0.4, 4.8, -2.5, 2.6], "HSE06": [4.9, -8.7, 1.3, 4.7, -2.0, 1.8], "PBEsol": [2.9, -9.5, -1.2, 4.4, -2.2, 2.4]}, "migration_volume_Å3": {"r²SCAN": -2.1, "HSE06": -0.8, "PBEsol": -2.6}, "slopes_of_the_barrier": {"meV_per_%_of_biaxial_strain": {"(0 0 1)": {"r²SCAN": 58, "HSE06": 51, "PBEsol": 54}, "(0 1 0)": {"r²SCAN": -129, "HSE06": -146, "PBEsol": -112}, "(1 0 0)": {"r²SCAN": 138, "HSE06": 121, "PBEsol": 136}}, "meV_per_%_of_strain_under_uniaxial_stress": {"[1 1 0]": {"r²SCAN": -14, "HSE06": -7, "PBEsol": -14}, "[1 -1 0]": {"r²SCAN": 54, "HSE06": 41, "PBEsol": 50}, "[1 0 -1]": {"r²SCAN": -77, "HSE06": -77, "PBEsol": -67}, "[1 0 1]": {"r²SCAN": -11, "HSE06": -22, "PBEsol": -8}, "[0 1 -1]": {"r²SCAN": 110, "HSE06": 104, "PBEsol": 105}, "[0 1 1]": {"r²SCAN": -16, "HSE06": -22, "PBEsol": -13}}}, "classical_rates_with_an_assumed_prefactor_of_1e13_per_s": {"at_400_°C": {"log10_of_hops_per_s": {"r²SCAN": -9.2, "HSE06": -9.7, "PBEsol": -8.1}, "factor_at_1_GPa_of_pressure": {"r²SCAN": 1.3, "HSE06": 1.1, "PBEsol": 1.3}, "range_of_the_methods_in_decades": 1.7}}}, "agreement_of_the_methods": "Each of the defect's volumes and slopes has 3 methods. Of the 14 that aren't close to zero, they agree on every sign, and their range is a median 25% of the largest size.", "series_in_r²SCAN": {"hydrostatic_pressure": {"volume_change_%": [-1.5, 0.0, 1.5], "pressure_GPa": [2.63, 0.0, -2.44], "lowest_form": {"mean_distance_from_Hf_to_its_5_nearest_O_Å": [2.075, 2.082, 2.089], "mean_distance_from_an_empty_site_of_In_to_its_neighbours_Å": [2.431, 2.464, 2.497]}, "saddle": {"mean_distance_from_Hf_to_its_4_nearest_O_Å": [2.04, 2.027, 2.019], "mean_distance_from_an_empty_site_of_In_to_its_neighbours_Å": [2.263, 2.292, 2.32]}, "barrier_eV": [2.919, 2.97, 2.988]}, "biaxial_strain_on_(0 0 1)_unless_another_is_named": {"strain_%": [-2.0, -1.0, 0.0, 1.0, 2.0], "stress_GPa": [-5.35, -2.6, 0.0, 2.47, 4.81], "volume_change_per_unit_strain": 1.0, "lowest_form": {"plane": ["(1 0 0)", "(1 0 0)", null, "(0 1 0)", "(0 1 0)"], "mean_distance_from_Hf_to_its_5_nearest_O_Å": [2.068, 2.075, 2.082, 2.085, 2.088], "mean_distance_from_an_empty_site_of_In_to_its_neighbours_Å": [2.425, 2.444, 2.464, 2.489, 2.514]}, "saddle": {"plane": ["(1 0 0)", "(1 0 0)", null, "(0 1 0)", "(0 1 0)"], "mean_distance_from_Hf_to_its_4_nearest_O_Å": [2.065, 2.043, 2.027, 2.018, 2.01], "mean_distance_from_an_empty_site_of_In_to_its_neighbours_Å": [2.24, 2.266, 2.292, 2.313, 2.335]}, "barrier_eV": [2.658, 2.83, 2.97, 2.852, 2.715]}, "uniaxial_stress_along_[1 1 0]_unless_another_is_named": {"strain_%": [-1.0, 0.0, 1.0], "stress_GPa": [-1.76, 0.0, 1.7], "volume_change_per_unit_strain": 0.34, "lowest_form": {"direction": ["[0 1 -1]", null, "[1 0 1]"], "mean_distance_from_Hf_to_its_5_nearest_O_Å": [2.08, 2.082, 2.084], "mean_distance_from_an_empty_site_of_In_to_its_neighbours_Å": [2.459, 2.464, 2.472]}, "saddle": {"direction": ["[0 1 -1]", null, "[1 0 -1]"], "mean_distance_from_Hf_to_its_4_nearest_O_Å": [2.033, 2.027, 2.027], "mean_distance_from_an_empty_site_of_In_to_its_neighbours_Å": [2.284, 2.292, 2.299]}, "barrier_eV": [2.892, 2.97, 2.921]}}, "run_times": ["r²SCAN relaxation and search for lower states of the perfect supercell, in the DFT code (160 atoms): 91 s on 16 vCPUs (AMD EPYC).", "r²SCAN relaxation and search for lower states, in the DFT code (159 atoms): 186 s on 16 vCPUs (Intel Xeon).", "r²SCAN relaxations and searches for lower states under strain of the perfect supercell, in the DFT code, 6 runs (160 atoms): 141 to 301 s each on 16 vCPUs (AMD EPYC).", "r²SCAN relaxations and searches for lower states under strain, in the DFT code (159 atoms): 1,235 s on 16 vCPUs (Intel Xeon).", "r²SCAN saddle search and search for lower states, in the DFT code (159 atoms): 401 s on 16 vCPUs (AMD EPYC).", "r²SCAN saddle searches and searches for lower states under strain, in the DFT code (159 atoms): 1,178 s on 16 vCPUs (AMD EPYC).", "HSE06 relaxation and search for lower states of the perfect supercell, in the DFT code (160 atoms): 33 s on one H200.", "HSE06 relaxation and search for lower states, in the DFT code (159 atoms): 31 s on one H200.", "HSE06 saddle search and search for lower states, in the DFT code (159 atoms): 35 s on one H200.", "PBEsol relaxation and search for lower states of the perfect supercell, in the DFT code (160 atoms): 94 s on 8 vCPUs (AMD EPYC).", "PBEsol relaxation and search for lower states, in the DFT code (159 atoms): 251 s on 8 vCPUs (Intel Xeon).", "PBEsol saddle search and search for lower states, in the DFT code (159 atoms): 133 s on 8 vCPUs (AMD EPYC)."]}